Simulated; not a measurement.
{"formula": "LaNbO4", "space_group": "C2/c", "property": "surface energy and band edges", "of": {"face": "(1 1 -1)", "termination": "O, with La at 0.14 Å beneath it as cut"}, "method": {"name": "r²SCAN on a slab, with HSE06 for the band edges that are marked so", "program": "dft", "known_error": "In our tests on ten faces, ionisation energies were on average 0.4 eV off in HSE06 and 0.8 in r²SCAN, and up to 1.1 and 1.7 too low (MgO), and seven faces' affinities 0.3 and 0.4 eV off on average, and up to 0.9 and 1.2; the surface energy is untested."}, "notes": ["The cut breaks 17.0 La–O (2.47 to 2.53 Å) and 5.7 Nb–O (2.60 Å) bonds per nm², for the two new faces together.", "The slab is bare and stoichiometric. A learned potential (PET-OMat) chose its cut and starting positions, from which r²SCAN relaxed it, with its middle held. A reconstruction may have been missed.", "The remaining notes are on the crystal's structure and ground state.", "In a wide-gap oxide of Ti, V, Nb, Ta, Mo or W, the gap in r²SCAN is typically 0 to 15% below the measured edge of absorption, by our tests."], "values": {"surface_energy_J_per_m2": 1.04, "ionisation_energy_eV": 5.53, "electron_affinity_eV": 1.21, "ionisation_energy_hse06_eV": 6.22, "electron_affinity_hse06_eV": 0.85, "gap_at_face_eV": 4.32, "tensile_surface_stress_averaged_over_directions_N_per_m": 0.7, "outer_atoms_move_out_from_slab_middle_A": {"O": 0.06}}, "structure": {"cell": {"a": 7.4, "b": 11.562, "c": 5.24, "beta": 131.51}, "sites": [["La", "4e", 0, 0.1287, 0.25], ["Nb", "4e", 0, 0.6069, 0.25], ["O", "8f", 0.1496, 0.2949, 0.6601], ["O", "8f", 0.2385, 0.4665, 0.1791]], "relaxed_in": "r²SCAN", "starting_structure": "a measured one from the Crystallography Open Database", "slab": {"atoms": 60, "thickness_A": 23.8, "surface_cell": {"a": 5.55, "b": 6.86, "gamma": 112.4}}}, "ground_state": {"method": "r²SCAN", "program": "dft", "energy_above_hull_meV_per_atom": 0, "magnetic_order": "none"}, "run_times": {"this_property": ["The learned potential PET-OMat, first guess at the structure, which DFT may not use (12 atoms): 17 s on 4 vCPUs (Intel Xeon).", "The learned potential PET-OMat, screening and relaxations of candidate slabs, 3 runs (at most 128 atoms): from 68 s (1 face) to 6.0 min (13 faces) on 16 vCPUs, summing to 8.7 min.", "r²SCAN relaxation in a fixed cell, 6 runs (cell with vacuum): from 26 s (24 atoms, 12 k-points, 6 steps) to 1.8 min (36 atoms, 12 k-points, 14 steps) on 16 vCPUs (AMD EPYC), summing to 6.8 min.", "r²SCAN single point, 7 runs: from 4 s (12 atoms, 60 k-points) to 19 s (36 atoms, 6 k-points, cell with vacuum) on 4 vCPUs (AMD EPYC), summing to 75 s.", "r²SCAN single point, 5 runs (cell with vacuum): from 11 s (36 atoms, 16 k-points) to 45 s (60 atoms, 12 k-points) on 16 vCPUs (AMD EPYC), summing to 1.7 min.", "r²SCAN single point with band energies, 3 runs (cell with vacuum): from 59 s (60 atoms, 12 k-points, bands at 29 k-points) to 99 s (36 atoms, 16 k-points, bands at 38 k-points) on 16 vCPUs, summing to 3.6 min.", "r²SCAN single point with band energies, 2 runs (12 atoms, bands at 1 k-point): 3 s (32 k-points) and 3 s (45 k-points) on 4 vCPUs (AMD EPYC).", "HSE06 single point with band energies (12 atoms, 32 k-points, bands at 6 k-points): 59 s on 16 vCPUs (Intel Xeon).", "HSE06 single point, 3 runs (cell with vacuum): from 3.0 min (24 atoms, 9 k-points) to 5.2 min (36 atoms, 6 k-points) on 16 vCPUs (AMD EPYC), summing to 12 min.", "Together these used 9.1 vCPU-hours.", "These runs were for 3 cuts of its faces together."]}}